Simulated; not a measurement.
{"formula": "Y3Pd4Si4", "space_group": "Immm", "property": "relaxed structure and formation energy", "method": {"name": "r²SCAN", "program": "dft", "known_error": "On alloys and other crystals with few anions or none in our tests, it missed measured formation enthalpies by 0.05 eV per atom and volumes by 1.5% on average. Its competing phases and elements may have used any of our builds. Put on one zero, their energies agreed within 0.13 meV per atom in nine of ten, but about one magnetic run in fifty ended in another state."}, "notes": ["A learned potential took the relaxation's first steps, and DFT finished it. No distortion of lower symmetry was looked for, except any that an order of spins or orbitals brings, so the crystal may be unstable against one.", "The hull is built from a list of measured and predicted phases of these elements, in the same method. Most of those were relaxed by a learned potential and then loosely by DFT, which in a few left the potential's cell as it was.", "In our tests the cohesive energies of 22 transition metals missed by 0.4 eV per atom on average, and a compound carries its elements' errors in proportion.", "The states at the Fermi level are averaged over about 0.1 eV.", "A label such as Y1 counts that element's sites, in the structure's order.", "The formation energy is relative to hcp Y (ferromagnetic in r²SCAN, unlike the real metal; the moments lower that metal by about 40 meV per Y atom), fcc Pd (ferromagnetic in r²SCAN, unlike the real metal; the moments lower that metal by about 10 meV per Pd atom) and diamond Si.", "Our list of phases has no other structure of this formula, so none was compared."], "structure": {"cell": {"a": 4.02, "b": 4.179, "c": 24.313}, "sites": [["Y", "2a", 0, 0, 0], ["Y", "4j", 0.5, 0, 0.3541], ["Pd", "4i", 0, 0, 0.2497], ["Pd", "4j", 0.5, 0, 0.0964], ["Si", "4i", 0, 0, 0.4516], ["Si", "4j", 0.5, 0, 0.1942]], "relaxed_in": "r²SCAN", "before_relaxation": {"source": "a calculated one from the Alexandria database", "space_group": "Immm", "cell": {"a": 4.021, "b": 4.202, "c": 24.483}, "sites": [["Y", "2a", 0, 0, 0], ["Y", "4j", 0.5, 0, 0.3543], ["Pd", "4i", 0, 0, 0.25], ["Pd", "4j", 0.5, 0, 0.0961], ["Si", "4i", 0, 0, 0.4519], ["Si", "4j", 0.5, 0, 0.1939]]}}, "values": {"formation_energy_eV_per_atom": -0.998, "energy_above_hull_meV_per_atom": 19, "cohesive_energy_eV_per_atom": 5.31, "band_gap_eV": 0.0, "states_at_fermi_level_per_eV_per_atom": 0.54, "unenhanced_sommerfeld_coefficient_mJ_per_K2_per_mol_of_atoms": 1.28, "density_g_per_cm3": 6.54, "volume_Å3_per_atom": 18.57, "magnetic_order": "none", "dimensions_of_bonding": 3, "is_polar": false, "nearest_neighbours_Å": {"Si–Si": 2.35, "Pd–Si": 2.38, "Y–Pd": 3.09, "Y–Si": 3.11}, "neighbours": {"Y1": "4 Pd at 3.09 Å and 8 Si at 3.13 Å", "Y2": "6 Si (2 at 3.11 and 4 at 3.13 Å) and 8 Pd (4 at 3.14, 2 at 3.24 and 2 at 3.28 Å)", "Pd1": "4 Si (2 at 2.42 and 2 at 2.49 Å), 4 Pd at 2.90 Å and 4 Y (2 at 3.24 and 2 at 3.28 Å)", "Pd2": "3 Si (1 at 2.38 and 2 at 2.39 Å) and 6 Y (2 at 3.09 and 4 at 3.14 Å)", "Si1": "1 Si at 2.35 Å, 2 Pd at 2.39 Å and 6 Y (2 at 3.11 and 4 at 3.13 Å)", "Si2": "5 Pd (1 at 2.38, 2 at 2.42 and 2 at 2.49 Å) and 4 Y at 3.13 Å"}, "lowest_mixture_of_other_formulas": [{"formula": "YPdSi", "space_group": "Pmmn", "share_of_atoms": 0.545, "formation_energy_eV_per_atom": -1.052, "structure_is_from": "the Materials Project"}, {"formula": "YPd2Si2", "space_group": "I4/mmm", "share_of_atoms": 0.455, "formation_energy_eV_per_atom": -0.976, "structure_is_from": "the Materials Project"}], "energy_above_that_mixture_meV_per_atom": 19}, "notes_on_the_results": {"notes": ["The relaxed crystal is itself among the listed phases, one built by analogy with a form of Ce₃Pd₄Si₄.", "No lower state came from starting with parallel or opposed spins."]}, "run_times": {"relaxation_and_ground_state": ["The learned potential PET-MAD, first guess at the structure, which DFT may not use (11 atoms): 15 s on 4 vCPUs (AMD EPYC).", "r²SCAN single point, 8 runs (11 atoms): from 10 s (144 k-points, light settings) to 23 s (144 k-points, spin-polarised, light settings) on 4 vCPUs (AMD EPYC), summing to 2.3 min.", "r²SCAN single point, 4 runs (22 atoms, spin-polarised, light settings): from 15 s (72 k-points) to 19 s (100 k-points) on 16 vCPUs (AMD EPYC), summing to 68 s.", "r²SCAN relaxation, 2 runs (11 atoms): 12 s (200 k-points, 6 steps) and 15 s (480 k-points, 4 steps) on 16 vCPUs (AMD EPYC).", "r²SCAN single point with band energies (11 atoms, 240 k-points, bands at 186 k-points): 14 s on 16 vCPUs (AMD EPYC).", "Together these used 39 vCPU-minutes."]}}